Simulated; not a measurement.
{"formula": "Cs3VF6", "space_group": "P2_1/c", "property": "magnetic ground state among collinear orders", "method": {"name": "r²SCAN+U (U = 1 eV on V)", "program": "dft", "known_error": "On oxides and halides with a U in our tests, it told rightly whether a magnet has a net moment or is an antiferromagnet in 158 of 184, missed measured ordered moments by 0.3 μB on average, and gave an order to 10 of 11 that really have none. Its competing phases and elements may have used any of our builds. Put on one zero, their energies agreed within 0.13 meV per atom in nine of ten, but about one magnetic run in fifty ended in another state."}, "notes": ["The moments are spins alone, and a site's is that within a sphere whose radius is about 0.4 of its atom's shortest bond.", "In our tests on five chlorides and bromides, the gap in r²SCAN with a U was up to 1.5 eV too narrow. We have tested no fluoride, whose gap may be several eV too narrow."], "caution": "Some of these results are doubtful; see the notes after them.", "structure": {"cell": {"a": 6.789, "b": 6.606, "c": 11.457, "beta": 124.44}, "sites": [["Cs", "2a", 0, 0, 0], ["Cs", "4e", 0.2609, 0.017, 0.7547], ["V", "2d", 0.5, 0, 0.5], ["F", "4e", 0.2331, 0.0075, 0.3007], ["F", "4e", 0.325, 0.6913, 0.0391], ["F", "4e", 0.359, 0.225, 0.5393]], "relaxed_in": "r²SCAN+U (U = 1 eV on V)", "starting_structure": "a calculated one from the Alexandria database"}, "values": {"magnetic_order": "ferromagnetic", "kind_of_order_is_decided_in_this_method": false, "net_moment_μB_per_formula_unit": 2.0, "magnetisation_T": 0.11, "site_moments_μB": {"V": 1.55}}, "ground_state": {"method": "r²SCAN+U", "program": "dft", "energy_above_hull_meV_per_atom": 0}, "notes_on_the_results": {"notes": ["The lowest orders that were compared lie within 1 meV per magnetic atom of each other, so in this method the crystal would order only below about 10 K, if at all, unless other pairs of spins couple more strongly.", "The magnetic order is undecided, since the lowest states are too close to rank with confidence. One of them has opposed spins and no net moment, and the values are for another.", "This is the lowest state found from nine collinear starts. With the full k-points, and relaxed only where that promised a gain, the best other state, in which the share of V–V pairs that are opposed is 2/3 at 6.61 Å, all at 6.77 Å and none at 6.79 Å, lies within 0.1 meV per V of it.", "The electrons with a U may settle in several states, and this is the lowest that a search found in this cell."]}}